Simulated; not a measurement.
{"formula": "Y2BiF11", "space_group": "Ibam", "property": "Bader charges", "method": {"name": "r²SCAN, with Bader's analysis of the density", "program": "our DFT code", "known_error": "In our tests on over 100 crystals, our DFT code's and VASP's mean charges of an element differed by 0.01 e in the median, and by about 0.3 e at most, in perchlorates, where our DFT code's match a calculation with all the electrons."}, "notes": ["Sites are numbered by element in the order of the structure's list, and are given only where an element's atoms differ by 0.05 e or more.", "A Bader charge is not an oxidation state: in a salt it's usually smaller, and in an alloy it also counts how the atoms share the space.", "Our own script averages the atoms' charges, and gives any maximum of the density on a bond between two like atoms of a non-metal or metalloid to those atoms.", "The values leave out spin–orbit coupling.", "The remaining notes are on the crystal's structure and ground state.", "The gap of a halide in r²SCAN is typically 25 to 35% too narrow, by our tests."], "values": {"mean_charges_e": {"Y": 2.44, "Bi": 3.08, "F": -0.72}, "charges_of_unlike_sites_e": {"F1": -0.79, "F2": -0.78, "F3": -0.7, "F4": -0.7}, "mean_basin_volumes_Å3": {"Y": 12.4, "Bi": 10.8, "F": 14.9}}, "structure": {"cell": {"a": 7.938, "b": 10.213, "c": 10.694}, "sites": [["Y", "8j", 0.1362, 0.3182, 0], ["Bi", "4a", 0, 0, 0.25], ["F", "4d", 0.5, 0, 0], ["F", "8j", 0.1291, 0.7209, 0], ["F", "16k", 0.0919, 0.1637, 0.1504], ["F", "16k", 0.2049, 0.064, 0.3585]], "relaxed_in": "r²SCAN", "starting_structure": "a calculated one from the Alexandria database"}, "ground_state": {"method": "r²SCAN", "program": "our DFT code", "energy_above_hull_meV_per_atom": 73, "magnetic_order": "none"}, "notes_on_the_results": {"notes": ["The basins leave out 8% of the cell, where the density is under 0.001 electrons per bohr³."]}, "run_times": {"this_property": ["Our DFT code, r²SCAN single point with Bader charges (28 atoms, 96 k-points): 17 s on 16 vCPUs (AMD EPYC)."]}}